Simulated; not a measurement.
{"formula": "TmWO4Cl", "space_group": "P-1", "property": "electronic permittivity and Born charges", "method": {"name": "HSE06 perturbation theory, with the ions held, on the structure from r²SCAN", "program": "our DFT code", "known_error": "In our tests of HSE06 on 19 crystals without moments, the electronic permittivity was typically 2% from the measured one, and at worst 35% too low, but no tested crystal had 4f in the core."}, "notes": ["The indices and the reflectance, at normal incidence, hold well below the gap and above the vibrations, and the polarisability is by Clausius and Mossotti's relation. A single permittivity is a mean over directions, and the single index and the reflectance follow from the mean electronic permittivity. The principal indices are listed lowest first, and the birefringence is their spread.", "Tensors have x along a and y in the plane of a and b, and a Born tensor is that of the atom at its site's listed position, with a row for each direction of the field. An element's sites are numbered in the structure's order.", "The structure's stability wasn't tested in HSE06.", "The values leave out spin–orbit coupling.", "The remaining notes are on the crystal's structure and ground state.", "Tm is calculated as trivalent, with its 4f electrons held in the core, so their moment and levels are left out. Its PAW file is pslibrary's, regenerated with an added f projector that was set by agreement with VASP.", "Tm's empty 4f level may really lie below the conduction band, and narrow the gap.", "The gap in r²SCAN is usually too narrow, unless a real 4f level lies inside it.", "The ground state's values with spin–orbit coupling are our DFT code's without it, plus the changes that VASP finds in r²SCAN, since our DFT code can't add it with our PAW files that hold 4f electrons in the core."], "values": {"electronic_permittivity": 3.25, "refractive_index": 1.8, "principal_refractive_indices": [1.77, 1.805, 1.835], "birefringence": 0.065, "reflectance_below_the_gap": 0.082, "electronic_polarisability_Å3_per_formula_unit": 12.1, "electronic_permittivity_tensor": [[3.26, 0.08, -0.04], [0.08, 3.19, -0.04], [-0.04, -0.04, 3.31]], "born_charges_e": [{"site": "Tm", "mean": 4.45, "tensor": [[4.44, 0.21, 0.07], [0.18, 4.48, -0.2], [-0.06, -0.1, 4.42]]}, {"site": "W", "mean": 4.55, "tensor": [[4.47, 0.03, -0.23], [0, 4.39, -0.11], [0.01, -0.09, 4.78]]}, {"site": "O1", "mean": -1.87, "tensor": [[-2.7, 1.39, -0.55], [1.34, -1.94, 0.48], [-0.5, 0.31, -0.96]]}, {"site": "O2", "mean": -1.89, "tensor": [[-0.75, 0, 0.15], [0.01, -0.81, 0.31], [0.13, 0.25, -4.1]]}, {"site": "O3", "mean": -1.9, "tensor": [[-2.66, -1.43, 0.65], [-1.28, -1.76, 0.51], [0.57, 0.4, -1.27]]}, {"site": "O4", "mean": -2.16, "tensor": [[-1.46, 0.1, -0.27], [0.11, -3.34, -1.01], [-0.42, -0.84, -1.68]]}, {"site": "Cl", "mean": -1.18, "tensor": [[-1.35, -0.29, 0.18], [-0.36, -1.02, 0.02], [0.26, 0.07, -1.18]]}]}, "structure": {"cell": {"a": 5.904, "b": 6.513, "c": 6.859, "alpha": 73.71, "beta": 76.99, "gamma": 70.55}, "sites": [["Tm", "2i", 0.2419, 0.2024, 0.3687], ["W", "2i", 0.3817, 0.3553, 0.7646], ["O", "2i", 0.092, 0.5194, 0.6991], ["O", "2i", 0.3581, 0.2526, 0.0321], ["O", "2i", 0.4195, 0.4752, 0.3108], ["O", "2i", 0.4759, 0.1288, 0.631], ["Cl", "2i", -0.0005, 0.031, 0.7303]], "relaxed_in": "r²SCAN", "starting_structure": "a calculated one from the Materials Project"}, "ground_state": {"method": "r²SCAN", "program": "our DFT code", "energy_above_hull_meV_per_atom": 0, "magnetic_order_without_4f_moments": "none"}, "run_times": {"this_property": ["Our DFT code, HSE06 single point (14 atoms, 12 k-points): 47 s on 16 vCPUs (AMD EPYC).", "Our DFT code, HSE06 DFPT permittivity and Born charges with their ground state (14 atoms, 12 k-points): 3.8 min on 16 vCPUs (AMD EPYC).", "Together these used 73 vCPU-minutes."]}}